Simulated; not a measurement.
{"formula": "La2Pt6Sb", "space_group": "C2/m", "property": "Mössbauer parameters", "of": {"nucleus": "121Sb"}, "method": {"name": "r²SCAN", "program": "dft", "known_error": "In our tests its isomer shifts missed 16 measured ones by 0.5 mm/s on average, and its quadrupole couplings missed 83 measured ones of various elements, three of them Sb's, by 10% in the median."}, "notes": ["The parameters are for atoms at rest. Velocities are for the γ ray of 37.13 keV. The coupling is eQVzz, for the ground level's tabulated quadrupole moment Q of −543 mb (Stone, IAEA, INDC(NDS)-0833, 2021).", "The isomer shift is against InSb, from the density at the nucleus by a straight line that is fitted to the measured shifts of 16 sites. In our tests that line put InSb itself at +0.47 mm/s, and not at zero. How well it ranks similar crystals hasn't been tested.", "Spin–orbit coupling is left out, which can move the gradients at and beside Pt and Sb. In our tests it moved some heavy elements' by next to nothing, and Bi's in Bi₂Se₃ by over half."], "structure": {"cell": {"a": 10.009, "b": 5.752, "c": 6.465, "beta": 103.58}, "sites": [["La", "4i", 0.363, 0, 0.1638], ["Pt", "4i", 0.12, 0, 0.6794], ["Pt", "8j", 0.1426, 0.2586, 0.3184], ["Sb", "2a", 0, 0, 0]], "relaxed_in": "r²SCAN", "starting_structure": "a calculated one from the Alexandria database"}, "values": {"sites": {"Sb": {"isomer_shift_mm_per_s": 2.81, "quadrupole_coupling_mm_per_s": -1.39, "Vzz_1e21_V_per_m2": 3.17, "asymmetry": 0.45, "Vzz_axis": "at 82° to its shortest bond (to Pt)"}}}, "ground_state": {"method": "r²SCAN", "program": "dft", "energy_above_hull_meV_per_atom": 48, "magnetic_order": "none"}, "notes_on_the_results": {"notes": ["By Löwdin's projections, Sb's valence shell holds 1.48 s and 3.36 p electrons, of which the p orbital along the axis of Vzz holds 1.11 electrons, and the two across it 1.13 each on average. These counts move charge from anions to cations, so they compare only between sites with like neighbours, and to about 0.03 electron. In our tests an imbalance of under 0.2 electron followed the gradient poorly. In a few test crystals an s electron was worth about −19 mm/s of shift, and a p electron +1."]}, "run_times": {"this_property": ["r²SCAN single point with electric field gradients, 2 runs (9 atoms): 21 s (1,080 k-points) and 40 s (2,156 k-points) on 16 vCPUs (AMD EPYC).", "r²SCAN single point (9 atoms, 480 k-points): 16 s on 16 vCPUs (AMD EPYC).", "Together these used 21 vCPU-minutes."]}}